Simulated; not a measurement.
{"formula": "Cr3SCl7", "space_group": "P3m1", "property": "electric field gradients and quadrupole couplings", "method": {"name": "r²SCAN+U+rVV10 (U = 1 eV on Cr)", "program": "dft", "known_error": "In our tests on 74 crystals, none a known magnet or with a U, 83 quadrupole couplings lay typically 10% from the measured ones, but small ones can be far off, and in four salts with nearly degenerate d orbitals Fe's Mössbauer splittings were mostly 1.6 to 3 times too large."}, "notes": ["The gradients are for atoms at rest. Vzz is the tensor's principal value of largest size. A coupling is the size of eQVzz/h, for the isotope's tabulated quadrupole moment Q (Stone, IAEA, INDC(NDS)-0833, 2021). A site's number counts its element's sites in the structure's order.", "The gradients are those of the magnetic state, whose order, uneven filling of the orbitals or slight distortion can give a site a gradient or an asymmetry that the structure's symmetry forbids. Where it makes a site's atoms differ, the largest is given. An NQR line leaves out the hyperfine field of that order, which would split it.", "The remaining notes are on the crystal's structure and ground state.", "In our tests on five chlorides and bromides, the gap in r²SCAN with a U was up to 1.5 eV too narrow.", "r²SCAN+U+rVV10 can choose the wrong magnetic order, or give one to a crystal that really has none."], "structure": {"cell": {"a": 6.896, "c": 5.729}, "sites": [["Cr", "3d", 0.1633, 0.8367, 0], ["S", "1a", 0, 0, 0.2257], ["Cl", "1b", "1/3", "2/3", 0.7543], ["Cl", "3d", 0.4943, 0.5057, 0.2252], ["Cl", "3d", 0.839, 0.161, 0.7657]], "relaxed_in": "r²SCAN+U+rVV10 (U = 1 eV on Cr)", "starting_structure": "a calculated one, made by putting other elements into a structure from the Materials Project or the Crystallography Open Database and relaxing it with the learned potential PET-OMat"}, "values": {"sites": {"Cr": {"Vzz_1e21_V_per_m2": -0.63, "asymmetry": 0.14, "isotope": "53Cr", "quadrupole_coupling_size_MHz": 2.3, "highest_NQR_line_MHz": 1.15}, "S": {"Vzz_1e21_V_per_m2": -3.95, "asymmetry": 0.0, "isotope": "33S", "quadrupole_coupling_size_MHz": 6.62, "highest_NQR_line_MHz": 3.31}, "Cl1": {"Vzz_1e21_V_per_m2": -1.97, "asymmetry": 0.0, "Vzz_axis": "along c", "isotope": "35Cl", "quadrupole_coupling_size_MHz": 3.9, "highest_NQR_line_MHz": 1.95}, "Cl2": {"Vzz_1e21_V_per_m2": -14.3, "asymmetry": 0.43, "Vzz_axis": "at 89° to its shortest bond (to Cr)", "isotope": "35Cl", "quadrupole_coupling_size_MHz": 28.3, "highest_NQR_line_MHz": 14.6}, "Cl3": {"Vzz_1e21_V_per_m2": -14.3, "asymmetry": 0.14, "Vzz_axis": "at 89° to its shortest bond (to Cr)", "isotope": "35Cl", "quadrupole_coupling_size_MHz": 28.2, "highest_NQR_line_MHz": 14.1}}}, "ground_state": {"method": "r²SCAN+U+rVV10", "program": "dft", "energy_above_hull_meV_per_atom": 14, "magnetic_order": "ferromagnetic"}, "notes_on_the_results": {"notes": ["By Löwdin's projections, Cl1's p orbital along the axis of Vzz holds 1.83 electrons, and the two across it 1.80 each on average; Cl2's p orbital along the axis of Vzz holds 1.94 electrons, and the two across it 1.74 each on average; Cl3's p orbital along the axis of Vzz holds 1.94 electrons, and the two across it 1.73 each on average. These counts move charge from anions to cations, so they compare only between sites with like neighbours, and to about 0.03 electron. In our tests such counts followed large changes of a gradient, but not always those of about 10%."]}, "run_times": {"this_property": ["r²SCAN+U+rVV10 single point with electric field gradients (11 atoms, 288 k-points, spin-polarised): 29 s on 16 vCPUs (Intel Xeon).", "r²SCAN+U+rVV10 single point (11 atoms, 288 k-points, spin-polarised): 39 s on 16 vCPUs (Intel Xeon).", "Together these used 18 vCPU-minutes."]}}